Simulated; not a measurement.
{"formula": "FeSbSe", "space_group": "P2_1/c", "property": "band gap under pressure", "method": {"name": "r²SCAN, from cells of slightly less and more volume with the shape and atoms relaxed, at 0 K", "program": "dft", "known_error": "In our tests of r²SCAN on nine mostly stiff crystals without moments, the gap's dE/d ln V was on average 1.0 eV from the measured one and its dE/dP 7 meV per GPa, though a soft crystal's error per GPa can be many times that."}, "notes": ["The slopes leave out spin–orbit coupling, which can change them."], "caution": "The crystal's structure or ground state is in some doubt; see the notes after the results.", "structure": {"cell": {"a": 6.205, "b": 6.099, "c": 6.211, "beta": 113.35}, "sites": [["Fe", "4e", 0.2096, 0.0089, 0.202], ["Sb", "4e", 0.3569, 0.638, 0.1248], ["Se", "4e", 0.1461, 0.1376, 0.8278]], "relaxed_in": "r²SCAN", "starting_structure": "a calculated one from the Materials Project"}, "values": {"gap_slope_with_pressure_meV_per_GPa": 9.6, "gap_slope_with_log_volume_eV": -1.12, "least_direct_gap_slope_with_log_volume_eV": -1.33, "hydrostatic_bulk_modulus_GPa": 117}, "ground_state": {"method": "r²SCAN", "program": "dft", "energy_above_hull_meV_per_atom": 137, "band_gap_eV": 0.71, "band_gap_with_spin_orbit_eV": 0.7, "magnetic_order": "none"}, "notes_on_the_results": {"notes": ["With 2% less and more volume (steps of 0.02 in ln V), and the shape and atoms relaxed, the pressure changes by +2.45 and −2.23 GPa, which is a bulk modulus of 117 GPa. Each 1% of volume changes a by 0.32%, b by 0.32% and c by 0.31%, and the angles too.", "The r²SCAN gap changes by +23 meV when squeezed and by −22 meV when stretched, so dE/d ln V is −1.12 eV and dE/dP is 9.6 meV per GPa.", "The least direct gap changes by +27 meV when squeezed and by −26 meV when stretched, so its dE/d ln V is −1.33 eV and its dE/dP is 11.4 meV per GPa.", "The remaining notes are on the crystal's structure and ground state.", "Without spin–orbit coupling, a narrow gap in r²SCAN of a compound of Sb, Te, Hg or Tl can be too wide as well as too narrow."]}, "run_times": {"this_property": ["r²SCAN relaxation in a fixed cell, 7 runs (12 atoms, 180 k-points): from 9 s (3 steps) to 24 s (5 steps) on 16 vCPUs (AMD EPYC), summing to 2.0 min.", "r²SCAN single point with band energies, 3 runs (12 atoms, 5×5×5 k-mesh, bands at 56 k-points): 8 to 9 s each on 16 vCPUs (AMD EPYC), summing to 26 s.", "Together these used 39 vCPU-minutes."]}}